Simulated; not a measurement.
{"formula": "LiMnInCl6", "space_group": "P4_2nm", "property": "effective masses", "method": {"name": "r²SCAN+U without spin–orbit coupling or phonons, as the bare bands' conductivity masses, averaged over each edge's carriers at 300 K", "program": "The DFT code and BoltzTraP2 26.3.1"}, "notes": ["A carrier's mass is the harmonic mean over directions.", "The distance to the next band is the least at one k-point, among the states within 0.1 eV of the edge.", "The masses are averaged over magnetic domains.", "Spin–orbit coupling on its heavy atoms can change the masses markedly.", "The moments are held in their order, which a real crystal may have lost at 300 K. Another order, even of nearly the same energy, can halve or double a heavy mass.", "Values are capped at 50 mₑ. A heavier mass is only rough, and the interpolation's noise can make it far too light.", "These masses can depend strongly on the U, and with the same U two codes differed by a quarter in one of our tests. Real carriers in such a crystal may hop as small polarons, which are left out.", "The remaining notes are on the crystal's structure and ground state.", "In our tests on five chlorides and bromides, the gap in r²SCAN with a U was up to 1.5 eV too narrow.", "r²SCAN+U can choose the wrong magnetic order, or give one to a crystal that really has none."], "caution": "Some of these results are doubtful; see the notes after them.", "structure": {"cell": {"a": 6.051, "c": 11.29}, "sites": [["Li", "2a", 0, 0, 0], ["Mn", "2a", 0, 0, 0.3312], ["In", "2a", 0, 0, 0.6675], ["Cl", "4c", 0.1951, 0.1951, 0.5001], ["Cl", "4c", 0.1995, 0.1995, 0.1664], ["Cl", "4c", 0.1974, 0.1974, 0.8328]], "relaxed_in": "r²SCAN+U (U = 1.7 eV on Mn)", "starting_structure": "a calculated one from the Alexandria database"}, "values": {"electron_mass_mₑ": 0.81, "electron_masses_by_direction_mₑ": {"in the ab plane": 0.74, "along c": 0.99}, "electron_density_of_states_mass_mₑ": 0.73, "effective_density_of_conduction_states_at_300_K_per_cm3": 1.6e+19, "distance_to_the_next_conduction_band_of_its_spin_eV": 0.11, "hole_mass_mₑ": 16, "hole_masses_by_direction_mₑ": {"in the ab plane": "over 50", "along c": 6.3}, "hole_density_of_states_mass_mₑ": 14, "effective_density_of_valence_states_at_300_K_per_cm3": 1.3e+21, "distance_to_the_next_valence_band_of_its_spin_eV": 0.0}, "ground_state": {"method": "r²SCAN+U", "program": "dft", "energy_above_hull_meV_per_atom": 22, "magnetic_order": "antiferromagnetic"}, "notes_on_the_results": {"notes": ["Holes: 65 mₑ in the ab plane and 6.35 along c, with a harmonic mean of 15.9. Their density-of-states mass, with all bands and valleys, is 14.0 mₑ. At the edge's own wavevector, the next band of its spin lies 0.02 eV lower. Among the states within 0.1 eV of the edge, that vertical distance falls to zero.", "The magnetic cell is twice as large as the crystal's primitive cell. That folds the bands, so the next band can be the same one, brought from another wavevector."], "on_the_method": {"known_error": "We have no test on magnets or on bands as narrow as its holes', whose masses depend strongly on the functional and the U, and whose real carriers often hop as small polarons."}}, "run_times": {"this_property": ["r²SCAN+U single point with band energies, 8 runs (36 atoms, 64 k-points, spin-polarised): from 72 s (bands at 1 k-point) to 9.6 min (bands at 234 k-points) on 16 vCPUs (Intel Xeon), summing to 55 min.", "BoltzTraP2, band interpolation and Boltzmann transport (36 atoms, 20 bands, 404 irreducible k-points): 4 s on 4 vCPUs (Intel Xeon).", "Together these used 15 vCPU-hours."]}}